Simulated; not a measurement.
{"property": "energy of a planar fault", "host": "CdS", "host_structure": "wurtzite", "fault": "I2 stacking fault on (0 0 0 1)", "condition": "−2% of biaxial strain", "series": ["The I2 stacking fault on (0 0 0 1) in wurtzite CdS, by biaxial strain"], "definition": "The energy is the excess over the perfect crystal, for each unit of the fault's area. The strain lies in the fault's plane, and the crystal is free along the normal.", "method": "r²SCAN, with plane waves and PAW, in a periodic cell of 28 atoms with no vacuum, and one fault in its 48 Å. The stacking defines the structure, so none was searched for. The atoms and the cell relaxed along the normal, keeping the threefold symmetry. The plane waves faded out smoothly about a cutoff of 390 eV, with Gaussian smearing of 0.01 eV, and energies are taken to zero width. It was relaxed on 7×7×1 (generalised) k-points, and its energy is on 11×11×1 (generalised). The DFT code's search for lower electronic states ran on each final structure, and included magnetic ones. HSE06, PBEsol and LDA repeated it as single points on r²SCAN's structures, at 300, 300 and 300 eV. The structures were scaled by 0.991 for PBEsol and 0.979 for LDA, which brings the pure host to that functional's own volume. HSE06 took the coarser mesh, and its energies add r²SCAN's change from that to the finer one. TASK gave band edges alone. There is no spin–orbit coupling, and no vibration or temperature. Neighbours are listed out to 3.10 Å, or to 1.22 times the nearest one's distance if that is more.", "known_errors": "Against measured intrinsic, I2 and single Shockley faults in 20 semiconductors, the median error was 10% (6 mJ/m²) in r²SCAN, 11% in HSE06, 18% in PBEsol and 29% in LDA. r²SCAN missed by a factor of 1.7 to 4.6 in ZnO, where it was low, and in GaN, InN, BeO, ZnS and ZnSe, where it was high. Other stackings' energies weren't checked. Cells half as long again moved 14 faults' energies by 1.2 mJ/m² (0.5%) on average, and at most by 9 (2.5%). The effect of strain or of carriers hasn't been checked against measurements.", "fault_energy_mJ_per_m2": {"r2SCAN": 8.6, "HSE06": 8.2, "PBEsol": 5.0, "LDA": 3.4}, "agreement": "The methods agree on the sign. They span 5.2, or 83% of their mean size.", "band_edges": {"about": "These are one-electron levels of the repeated cell, with no exciton. Each shift is from the perfect crystal's edge, aligned by the atoms' potentials midway between faults, and a narrowing over the gap means that the bands overlap. r²SCAN looked for the edges at the crystal's valleys and along lines of the plane's zone, and the other functionals took its best k-points, which are in the cell's first two reciprocal vectors. A share is a level's within 8 Å of a fault's middle, where 36% of the atoms lie. A level that the fault binds weakly or repels depends on the faults' spacing, and on the field that their steps of potential leave between them. A shift away from the gap comes from the repetition, and a lone fault has none. Against 12 measured falls of an exciton's energy at stacking faults, HSE06's narrowing had a median error of 23% (0.03 eV). It was within 15% for six of seven faults in 4H-SiC and 78% too large for the (4,1) fault, and 31 to 52% too small in GaN, ZnO and GaAs. Other boundaries' levels weren't checked. Cells half as long again moved five narrowings by 0.02 eV (14%) on average, and more than doubled 3C-SiC's, which is polar.", "HSE06": {"perfect_gap_eV": 2.153, "narrowing_eV": 0.013, "last_filled_level": {"shift_eV": 0.003, "share_near_a_fault": 0.37, "k_in_the_plane": [0.0, 0.0]}, "first_empty_level": {"shift_eV": -0.011, "share_near_a_fault": 0.39, "k_in_the_plane": [0.0, 0.0]}}, "r2SCAN": {"perfect_gap_eV": 1.595, "narrowing_eV": 0.014, "last_filled_level": {"shift_eV": 0.002, "share_near_a_fault": 0.37, "k_in_the_plane": [0.0, 0.0]}, "first_empty_level": {"shift_eV": -0.011, "share_near_a_fault": 0.39, "k_in_the_plane": [0.0, 0.0]}}, "TASK": {"perfect_gap_eV": 2.707, "narrowing_eV": 0.019, "last_filled_level": {"shift_eV": 0.004, "share_near_a_fault": 0.38, "k_in_the_plane": [0.0, 0.0]}, "first_empty_level": {"shift_eV": -0.015, "share_near_a_fault": 0.41, "k_in_the_plane": [0.0, 0.0]}}, "agreement_on_the_narrowing": "The methods agree on the sign. They span 0.006, or 39% of their mean size."}, "rise_in_an_electron's_potential_energy_across_the_fault_towards_the_cation_face_eV": {"r2SCAN": -0.05, "HSE06": -0.053, "PBEsol": -0.042, "LDA": -0.037}, "at_the_fault_r2SCAN": {"energy_for_each_cell_of_the_plane_meV": 7.8, "area_of_that_cell_ang2": 14.42, "on_the_coarser_mesh_mJ_per_m2": 8.7, "expansion_along_the_normal_ang": 0.007, "layers_by_cubic_or_hexagonal_stacking": "hhhhhhcchhhhhh", "nearest_inequivalent_atoms": [{"element": "S", "height_ang": -3.91, "stacking": "hexagonal", "neighbours_ang": "3 Cd at 2.526, 1 Cd at 2.536", "bader_charge_e": -0.94}, {"element": "Cd", "height_ang": -2.99, "stacking": "cubic", "neighbours_ang": "3 S at 2.526, 1 S at 2.536", "bader_charge_e": 0.94}, {"element": "S", "height_ang": -0.46, "stacking": "cubic", "neighbours_ang": "3 Cd at 2.527, 1 Cd at 2.536", "bader_charge_e": -0.94}, {"element": "Cd", "height_ang": 0.45, "stacking": "cubic", "neighbours_ang": "3 S at 2.527, 1 S at 2.536", "bader_charge_e": 0.94}, {"element": "S", "height_ang": 2.99, "stacking": "cubic", "neighbours_ang": "3 Cd at 2.528, 1 Cd at 2.536", "bader_charge_e": -0.94}, {"element": "Cd", "height_ang": 3.91, "stacking": "hexagonal", "neighbours_ang": "3 S at 2.528, 1 S at 2.536", "bader_charge_e": 0.94}]}, "perfect_crystal_r2SCAN": {"space_group": "P6_3mc (186)", "unstrained_cell_to_which_the_indices_refer": {"a_ang": 4.164, "b_ang": 4.164, "c_ang": 6.765, "alpha": 90.0, "beta": 90.0, "gamma": 120.0}, "bulk_modulus_at_fixed_shape_and_sites_GPa": 60, "unstrained_gap_eV": 1.64, "stress_xx_yy_zz_GPa_tension_positive": [-1.9, -1.9, 0.0], "atoms": [{"element": "S", "neighbours_ang": "3 Cd at 2.526, 1 Cd at 2.536", "bader_charge_e": -0.94}, {"element": "Cd", "neighbours_ang": "3 S at 2.526, 1 S at 2.536", "bader_charge_e": 0.94}]}, "structure_r2SCAN": {"space_group": "R3m (160)", "cell_ang": [[4.081, 0.0, 0.0], [2.04, 3.534, 0.0], [-2.04, -1.178, 48.268]], "atoms_ang": ["Cd 0.000 0.000 -0.003", "S 0.000 0.000 2.533", "Cd 4.081 2.356 3.444", "S 4.081 2.356 5.980", "Cd 0.000 0.000 6.892", "S 0.000 0.000 9.427", "Cd 4.081 2.356 10.339", "S 4.081 2.356 12.875", "Cd 0.000 0.000 13.787", "S 0.000 0.000 16.322", "Cd 4.081 2.356 17.234", "S 4.081 2.356 19.770", "Cd 0.000 0.000 20.681", "S 0.000 0.000 23.216", "Cd 2.040 1.178 24.130", "S 2.040 1.178 26.666", "Cd 4.081 2.356 27.581", "S 4.081 2.356 30.117", "Cd 2.040 1.178 31.029", "S 2.040 1.178 33.564", "Cd 4.081 2.356 34.476", "S 4.081 2.356 37.012", "Cd 2.040 1.178 37.924", "S 2.040 1.178 40.459", "Cd 4.081 2.356 41.371", "S 4.081 2.356 43.906", "Cd 2.040 1.178 44.818", "S 2.040 1.178 47.354"]}, "run_times": ["r²SCAN relaxation of the perfect crystal, in the DFT code (4 atoms): 13 s on 8 vCPUs (AMD EPYC).", "r²SCAN relaxation of a fault, with single points of it and of the perfect crystal, in the DFT code (28 atoms): 104 s on 16 vCPUs (AMD EPYC).", "HSE06 single points on r²SCAN's structures, in the DFT code (28 atoms): 385 s on 16 vCPUs (AMD EPYC).", "PBEsol search for the perfect crystal's volume, in the DFT code (4 atoms): 5 s on 8 vCPUs (AMD EPYC).", "PBEsol single points on r²SCAN's structures, in the DFT code (28 atoms): 81 s on 16 vCPUs (AMD EPYC 9755).", "LDA search for the perfect crystal's volume, in the DFT code (4 atoms): 4 s on 8 vCPUs (AMD EPYC).", "LDA single points on r²SCAN's structures, in the DFT code (28 atoms): 51 s on 16 vCPUs (Intel Xeon 6975P-C).", "TASK single points on r²SCAN's structures, in the DFT code (28 atoms): 257 s on 16 vCPUs (Intel Xeon)."]}